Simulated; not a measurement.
{"formula": "Sc3Ga2", "space_group": "P4/mbm", "property": "electric field gradients and quadrupole couplings", "method": {"name": "r²SCAN", "program": "dft", "known_error": "In our tests on 74 crystals, 83 quadrupole couplings of various elements lay typically 10% from the measured ones, and within 25% four times in five, though small ones can be far off."}, "notes": ["The gradients are for atoms at rest. Vzz is the tensor's principal value of largest size. A coupling is the size of eQVzz/h, for the isotope's tabulated quadrupole moment Q (Stone, IAEA, INDC(NDS)-0833, 2021). A site's number counts its element's sites in the structure's order."], "caution": "Some of these results are doubtful; see the notes after them.", "values": {"sites": {"Sc1": {"Vzz_1e21_V_per_m2": 2.1, "asymmetry": 0.0, "isotope": "45Sc", "quadrupole_coupling_size_MHz": 11.2, "highest_NQR_line_MHz": 2.4}, "Sc2": {"Vzz_1e21_V_per_m2": 1.24, "asymmetry": 0.17, "isotope": "45Sc", "quadrupole_coupling_size_MHz": 6.62, "highest_NQR_line_MHz": 1.41}, "Ga": {"Vzz_1e21_V_per_m2": -4.36, "asymmetry": 0.32, "Vzz_axis": "at right angles to c", "isotope": "69Ga", "quadrupole_coupling_size_MHz": 18.0, "highest_NQR_line_MHz": 9.16}}}, "structure": {"cell": {"a": 7.277, "c": 3.883}, "sites": [["Sc", "2a", 0, 0, 0], ["Sc", "4h", 0.1758, 0.6758, 0.5], ["Ga", "4g", 0.3767, 0.8767, 0]], "relaxed_in": "r²SCAN", "starting_structure": "a calculated one from the Alexandria database"}, "ground_state": {"method": "r²SCAN", "program": "dft", "energy_above_hull_meV_per_atom": 47, "magnetic_order": "none"}, "notes_on_the_results": {"notes": ["By Löwdin's projections, Ga's p orbital along the axis of Vzz holds 1.06 electrons, and the two across it 0.89 each on average. These counts move charge from anions to cations, so they compare only between sites with like neighbours, and to about 0.03 electron. In our tests an imbalance of under 0.2 electron followed the gradient poorly.", "At Sc1 and Sc2, a coarser mesh of k-points may change the gradient by up to a quarter, or by 0.04 × 10²¹ V/m² where it is small.", "The remaining notes are on the crystal's structure and ground state.", "The crystal lies 47 meV per atom above another structure of this formula, a measured one (COD 1522457) in space group I4/mcm."]}, "run_times": {"this_property": ["r²SCAN single point with electric field gradients (10 atoms, 1,944 k-points): 16 s on 16 vCPUs (AMD EPYC).", "r²SCAN single point with electric field gradients (10 atoms, 900 k-points): 28 s on 4 vCPUs (Intel Xeon).", "r²SCAN single point (10 atoms, 448 k-points): 40 s on 4 vCPUs (Intel Xeon).", "Together these used 8.8 vCPU-minutes."]}}